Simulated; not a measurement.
{"property": "binding of a point defect to a dislocation", "host": "GaP", "host_structure": "zinc-blende", "dislocation": "90° Shockley partial", "burgers_vector": "1/6⟨112⟩, 2.23 Å long", "line": "⟨110⟩", "glide_plane": "{111}", "core": "P core", "form": "glide set, with the double-period reconstruction", "defect": "Ge in place of Ga", "series": ["Substitutes for Ga, and its vacancy, at the 90° Shockley partial (P core; double period) in GaP, by defect", "Ge in place of Ga at the dislocations of GaP, by dislocation"], "definition": "The defect's energy in the perfect crystal less that at its best place found at the core, each over the same cell without it, so that a positive value means attraction. The defect is defined by the atoms added and removed, and may take any shape. The main value has the Fermi level at the middle of each method's own gap, and on each side the charge that HSE06 makes stable there, among those found. The cores' own bands keep their filling.", "cell": "A periodic cell of 576 atoms, 15.4 Å long along the line, has two straight dislocations of opposite sign, joined by a ribbon of intrinsic stacking fault. Each lies 19 Å from the nearest other, and the cell was strained to cancel its mean stress, except along the line. The two cores are chemically unlike, and can carry opposite charges, which shifts each one's electrostatic potential. One dislocation takes the defect.", "method": "Plane-wave PAW DFT in our DFT code, at 0 K, with no vibrations or spin–orbit coupling. Every run has a cutoff of 330 eV (the middle of its fade, and below the program's default for many elements) and Gaussian smearing of 0.01 eV. r²SCAN relaxed the structures, at its own lattice. The values in HSE06 and a dielectric-dependent r²SCAN hybrid (10.7% exact exchange, which is 1/ε∞ in r²SCAN) are single points on those. Each supercell's energy follows our DFT code's search for lower electronic states, magnetic ones included. The reference is a perfect supercell of 576 atoms with the same length along the line. Forces are under 0.02 eV/Å, at the k-point (¼, ¼, ¼). Charged cells have Kumagai and Oba's correction, with r²SCAN's static permittivity (a mean of 11.4), and the two cells are aligned by the potential at the atoms farthest from the cores. A charge counts only where our own test finds its carriers bound to the defect, and not spread through the cell or along a core. A carrier that only a hybrid's own relaxation would trap is missed.", "search": "At the core the learned potential PET-MAD made 65 relaxations, from unlike sites and from random leaps. At each charge of the main search another learned potential relaxed 45 starts. DFT relaxed 55 structures: the lowest of those and some sites picked for their strain or bonding, and at other charges its own lowest and some with a bond opened, and some for their likeness to the crystal's best, and some in or beside the form in which the clean core traps a pair of carriers, and some from forms that were found for like defects or in other cells. The perfect crystal was searched likewise, with 7 in DFT.", "known_errors": "This kind of calculation missed its small check against measurements. In Si, r²SCAN binds neutral O 44% and neutral B 90% more strongly than measured, and neutral Au 53% more weakly, though measurements average over sites. A weaker check of sites, mostly against images of nitride alloys, passed with 9 of 10: in eight cases in GaN, AlN and diamond (four from one experiment) r²SCAN puts the solute on the observed side of the core, as its size alone would, and in GaN it picks the dislocation that gathers more Al, but not the one that gathers more Mg. Binding energies in other hosts, and the charge levels, are unchecked. In 15 repeats, a cell with 1.8 times the atoms changed r²SCAN's binding by 0.025 eV (3%) on average, and by up to 0.08 eV (20%) for a charged dopant in GaAs. In 5, a longer line changed it by 0.016 eV (1%) on average. In 29 random cases, two searches from different seeds, one twice as wide and neither with exchanges of atoms, gave main values within 0.05 eV in 25. For a vacancy and an interstitial in SiC they differed by 0.6 and 0.7 eV (19 and 66%). In 6 cases the energy at some charge differed by over 0.1 eV, so the other charges and the levels are less sure. On 67 bindings in 14 semiconductors, r²SCAN in VASP differed by 0.024 eV (2%) on average, and at most by 0.18 eV (43%), for Cu in InP. That leaves out five in which VASP ended in another spin state, and those in which it gave no value. In 58 tests of r²SCAN, PBEsol and RPBE on small cells, these settings gave forces within 0.5% of those at 600 eV with the default cores.", "doubts": ["A charged defect's binding here includes the electrostatic potential of a charged line, which depends on the distance to the other core, and in a real crystal on its screening.", "Some of these results are doubtful; see the notes after them."], "charge": {"at_the_core": -1, "in_the_perfect_crystal": 1}, "binding_energy_eV": {"r²SCAN": 0.67, "HSE06": 0.41, "dielectric-dependent r²SCAN hybrid": 0.59}, "agreement": "All find attraction. They span 0.26 eV, or 47% of their mean size.", "by_charge": {"+1": {"r²SCAN at the core": "4 P at 2.31–2.33 Å, 0.0 μB", "r²SCAN in the perfect crystal": "4 P at 2.35 Å, 0.0 μB", "binding_eV": {"r²SCAN": -0.04, "HSE06": -0.03}}, "0": {"r²SCAN at the core": "4 P at 2.34–2.50 Å, 1.0 μB", "r²SCAN in the perfect crystal": "4 P at 2.42–2.43 Å, 1.0 μB", "binding_eV": {"r²SCAN": 0.78}}, "−1": {"r²SCAN at the core": "4 P at 2.32–2.41 Å, 0.0 μB", "r²SCAN in the perfect crystal": "4 P at 2.46–2.48 Å, 0.0 μB, and metastable, as freeing carriers to a band gains 0.06 eV"}, "−2": {"r²SCAN at the core": "4 P at 2.29–2.43 Å, 1.0 μB", "r²SCAN in the perfect crystal": "not calculated"}, "−3": {"r²SCAN at the core": "4 P at 2.47–2.87 Å, 0.0 μB", "r²SCAN in the perfect crystal": "leaves electrons in a band"}}, "charge_levels": {"about": "Transitions between the charges that count, in eV above the perfect crystal's valence edge, so with no shallow, hydrogen-like ones. HSE06 has only the charges that r²SCAN makes stable, or nearly so, in or near its gap, at the core or in the crystal. The core's are given only within the window in which the clean core stays neutral, as judged by the clean array's bands and by opening a bond to trap two carriers. Here it's narrowed by a deeper trap, which separate runs found by relaxing a guest's charged form without the guest.", "r²SCAN": {"crystal's_gap": 1.85, "in_the_perfect_crystal": {"+1/0": 1.67}, "window": [0.45, 0.92], "at_the_core": {"+1/−1": 0.57}, "binding_eV_with_the_Fermi_level_at_the_window's_ends": [-0.04, 0.71]}, "HSE06": {"crystal's_gap": 2.23, "in_the_perfect_crystal": {"+1/0": 2.05}, "window": [0.52, 1.25], "at_the_core": {"+1/−1": 0.89, "−1/−3": 1.2}, "binding_eV_with_the_Fermi_level_at_the_window's_ends": [-0.03, 0.78]}}, "by_place": {"about": "r²SCAN's binding at each unlike place that it relaxed, with the charge +1 there and in the perfect crystal. It leaves out 2 where the defect didn't hold that charge or the other dislocation changed, which may be lower.", "columns": ["x from the core's middle (Å)", "y", "the clean site's volume (% over the crystal's)", "nearest atoms", "binding (eV)"], "rows": [[-10.9, -8.8, 0.0, "4 P at 2.35–2.36 Å", 0.0, "between the dislocations"], [-2.1, -5.8, -3.9, "4 P at 2.31–2.33 Å", -0.04], [3.3, -2.6, -2.1, "4 P at 2.31–2.37 Å", -0.17], [3.3, -2.5, -1.3, "4 P at 2.29–2.38 Å", -0.22], [-1.0, 3.8, 5.3, "4 P at 2.38–2.41 Å", -0.39], [3.9, 0.7, 6.4, "4 P at 2.31–2.50 Å", -0.48], [0.8, 0.7, 3.7, "4 P at 2.34–2.44 Å", -0.49]]}, "structures_in_r²SCAN": {"about": "Of the main states. Atoms are given in Å from the guest, with z along the line, and at the core y normal to {111}. The crystal's nearest neighbours are 2.36 Å apart. A Löwdin charge depends on its basis, and suits only a comparison of the two places.", "clean_core": {"period_ang": 7.71, "in_7.71_ang_of_line": {"rings_of_3_4_5_or_7_atoms": {"5": 4, "7": 8}, "atoms_without_their_four_usual_neighbours": {"P bonded to 3 Ga and 1 P": 4}}, "shortest_and_longest_bonds_ang": {"Ga–P": [2.29, 2.49], "P–P": [2.25, 2.25]}, "least_and_greatest_bond_angle_deg": [93, 133]}, "at_the_core": {"ang_from_the_core's_middle": 4.2, "side": "away from the extra half-plane (stretched)", "clean_site's_Voronoi_volume_percent_over_the_crystal's": 6.4, "clean_site's_neighbours": {"P": 4}, "electron's_potential_energy_at_the_clean_site_over_the_far_atoms'_eV": -0.52, "nearest_atoms": "4 P at 2.32–2.41 Å", "ang_off_its_site": 0.29, "host_atoms_that_moved_over_0.3_bonds": 4, "Lowdin_charge_e": 0.27, "moment_added_to_the_cell_muB": 0.0, "charge_correction_eV": 0.06, "atoms": ["Ge 0.00 0.00 0.00", "P -1.04 -0.77 1.93", "P -1.20 -0.75 -1.85", "P 2.25 -0.73 0.30", "P -0.47 2.36 0.17", "Ga -0.80 -3.07 -1.76", "Ga 3.27 0.09 -1.64", "Ga 1.76 3.22 0.21", "Ga 0.01 0.00 -3.75", "Ga -0.79 -3.16 2.05", "Ga -0.03 0.08 3.87", "Ga -1.76 3.00 -1.77", "P 0.30 -3.93 0.15", "Ga 3.27 0.10 2.24", "Ga 2.47 -3.12 0.23", "Ga -3.24 0.07 2.32", "P 2.88 2.44 -1.72", "Ga -1.65 3.20 2.12"]}, "in_the_perfect_crystal": {"nearest_atoms": "4 P at 2.35 Å", "ang_off_its_site": 0.0, "host_atoms_that_moved_over_0.3_bonds": 0, "Lowdin_charge_e": 0.33, "moment_added_to_the_cell_muB": 0.0, "charge_correction_eV": 0.07, "atoms": ["Ge 0.00 0.00 0.00", "P 0.00 2.35 0.00", "P -2.22 -0.78 0.00", "P 1.11 -0.78 1.92", "P 1.11 -0.78 -1.92", "Ga 3.36 0.02 1.92", "Ga 3.36 0.02 -1.92", "Ga -1.13 3.14 1.95", "Ga -1.13 3.14 -1.95", "Ga 1.11 -3.18 1.92", "Ga 1.11 -3.18 -1.92", "Ga 2.26 3.15 0.00", "Ga -3.34 0.02 1.95", "Ga -3.34 0.02 -1.95", "Ga -2.21 -3.18 0.00", "Ga -0.02 0.02 -3.87", "Ga -0.02 0.02 3.87"]}}, "notes_on_the_results": {"doubts": ["Atoms over two bonds from the defect moved by up to 1.3 Å, so the core has shifted or been rebuilt, and the value holds for one defect in each 15 Å of line.", "In r²SCAN the clean cell would itself take up charge at that Fermi level, so the neutral line isn't the true reference there."]}, "run_times": ["r²SCAN relaxation of the host alone in the dipole's cell, with a search for lower electronic states, in our DFT code (576 atoms): 44 s on one H200.", "a search of a defect's sites and shapes, with the learned potential PET-MAD, 2 runs (576 atoms): 153 to 317 s each on 16 vCPUs (AMD EPYC 9755, Intel Xeon).", "r²SCAN relaxation of the defect in the dipole's cell, with a search for lower electronic states, in our DFT code, 55 runs (576 atoms): 43 to 247 s each on one H100.", "relaxations with a learned potential, and not DFT, 9 runs (576 atoms): 3 to 15 s each on one shared H100.", "r²SCAN relaxation of the host after the guest has left, in the dipole's cell, with a search for lower electronic states, in our DFT code, 6 runs (576 atoms): 58 to 215 s each on one H100.", "HSE06 single point of the defect in the dipole's cell, with a search for lower electronic states, in our DFT code, 3 runs (576 atoms): 90 to 95 s each on one H100.", "HSE06 single point of the host alone in the dipole's cell, with a search for lower electronic states, in our DFT code (576 atoms): 79 s on one H200.", "r²SCAN relaxation of carriers that the clean core traps, in the dipole's cell, with a search for lower electronic states, in our DFT code, 2 runs (576 atoms): 50 to 233 s each on one H100.", "HSE06 single point of carriers that the clean core traps, in the dipole's cell, with a search for lower electronic states, in our DFT code (576 atoms): 93 s on one H100.", "dielectric-dependent r²SCAN hybrid single point of the defect in the dipole's cell, with a search for lower electronic states, in our DFT code (576 atoms): 118 s on one H100.", "dielectric-dependent r²SCAN hybrid single point of the host alone in the dipole's cell, with a search for lower electronic states, in our DFT code (576 atoms): 105 s on one H200.", "r²SCAN relaxation of the host alone in the perfect supercell, with a search for lower electronic states, in our DFT code (576 atoms): 35 s on one H200.", "r²SCAN relaxation of the defect in the perfect supercell, with a search for lower electronic states, in our DFT code, 7 runs (576 atoms): 42 to 126 s each on one H100.", "HSE06 single point of the defect in the perfect supercell, with a search for lower electronic states, in our DFT code, 3 runs (576 atoms): 91 to 110 s each on one H100.", "HSE06 single point of the host alone in the perfect supercell, with a search for lower electronic states, in our DFT code (576 atoms): 79 s on one H200.", "dielectric-dependent r²SCAN hybrid single point of the defect in the perfect supercell, with a search for lower electronic states, in our DFT code (576 atoms): 122 s on one H100.", "dielectric-dependent r²SCAN hybrid single point of the host alone in the perfect supercell, with a search for lower electronic states, in our DFT code (576 atoms): 112 s on one H200."]}